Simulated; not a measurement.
{"formula": "Mn2TiS6", "space_group": "P-3m1", "property": "band gap", "method": {"name": "HSE06, without phonons or spin–orbit coupling", "program": "dft", "known_error": "In our tests on 44 magnetic insulators of 3d metals, HSE06 missed the measured gap, mostly an edge of absorption, by 0.7 eV on average, and was usually too wide."}, "notes": ["The least direct gap is taken within one spin.", "HSE06's band edges were sought on its k-mesh, at points where the ground state's bands lie at or near their edges, and where its own levels pointed to a narrower gap. So a place that symmetry doesn't fix is usually taken from those bands, and is only rough.", "HSE06 can hold up moments and open a false gap in a compound that is really a metal, as many with one d electron or a mixed valence are.", "Coordinates of k are in the reciprocal axes of the conventional cell.", "The remaining notes are on the crystal's structure and ground state.", "r²SCAN+rVV10 can choose the wrong magnetic order, or give one to a crystal that really has none."], "caution": "The crystal's structure or ground state is in some doubt; see the notes after the results.", "values": {"band_gap_eV": 0.46, "gap_type": "indirect", "valence_top_at": "near k = (0.05, 0.05, 0)", "conduction_bottom_at": "L", "least_direct_gap_eV": 0.98, "least_direct_gap_at": "Γ"}, "structure": {"cell": {"a": 3.378, "c": 16.935}, "sites": [["Mn", "2c", 0, 0, 0.3349], ["Ti", "1a", 0, 0, 0], ["S", "2d", "1/3", "2/3", 0.0838], ["S", "2d", "1/3", "2/3", 0.4115], ["S", "2d", "1/3", "2/3", 0.7418]], "relaxed_in": "r²SCAN+rVV10", "starting_structure": "a calculated one, made by putting other elements into a structure from the Materials Project or the Crystallography Open Database and relaxing it with the learned potential PET-OMat"}, "ground_state": {"method": "r²SCAN+rVV10", "program": "dft", "energy_above_hull_meV_per_atom": 1, "band_gap_eV": 0.15, "magnetic_order": "ferromagnetic", "kind_of_order_is_decided_in_this_method": false}, "notes_on_the_results": {"notes": ["Both edges belong to the majority spin.", "The remaining notes are on the crystal's structure and ground state.", "The crystal's relaxation moved far from the starting structure.", "The magnetic order is undecided, since the lowest states are too close to rank with confidence.", "Calculated moments can open a gap as narrow as this crystal's in one that is really a metal, as r²SCAN's do in TaSe₂, though a real gap may also be wider."]}, "run_times": {"this_property": ["HSE06 single point with band energies, 2 runs (9 atoms, 36 k-points, spin-polarised): 14 s (bands at 5 k-points) and 17 s (bands at 3 k-points) on 16 vCPUs (AMD EPYC).", "PBEsol+U single point, 6 runs (9 atoms, 25 k-points, spin-polarised): 5 to 7 s each on 4 vCPUs (AMD EPYC), summing to 39 s.", "PBEsol+U search for the lowest filling of the orbitals (9 atoms, 25 k-points, spin-polarised, light settings): 38 s on 4 vCPUs (AMD EPYC).", "HSE06 single point with band energies (9 atoms, 36 k-points, bands at 5 k-points, spin-polarised): 61 s on 16 vCPUs (AMD EPYC).", "Together these used 30 vCPU-minutes."]}}